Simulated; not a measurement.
{"formula": "Mg3Cr2O8", "space_group": "C222_1", "property": "Bader charges", "method": {"name": "r²SCAN+U (U = 1 eV on Cr), with Bader's analysis of the density", "program": "our DFT code", "known_error": "In our tests on over 100 crystals, our DFT code's and VASP's mean charges of an element differed by 0.01 e in the median, and by about 0.3 e at most, in perchlorates, where our DFT code's match a calculation with all the electrons."}, "notes": ["Sites are numbered by element in the order of the structure's list, and are given only where an element's atoms differ by 0.05 e or more.", "A Bader charge is not an oxidation state: in a salt it's usually smaller, and in an alloy it also counts how the atoms share the space.", "Our own script averages the atoms' charges, and gives any maximum of the density on a bond between two like atoms of a non-metal or metalloid to those atoms.", "The remaining notes are on the crystal's structure and ground state.", "The crystal's structure is within 0.1 Å of space group Cmce.", "r²SCAN+U can choose the wrong magnetic order, or give one to a crystal that really has none.", "With a U, an order of the d orbitals can distort a crystal far more than it really does."], "structure": {"cell": {"a": 6.042, "b": 11.382, "c": 8.222}, "sites": [["Mg", "4a", 0.2454, 0, 0], ["Mg", "4b", 0, 0.1376, 0.25], ["Mg", "4b", 0, 0.6334, 0.25], ["Cr", "8c", 0.2492, 0.3788, 0.1202], ["O", "8c", 0.0205, 0.3841, 0.0045], ["O", "8c", 0.0221, 0.1185, 0.5016], ["O", "8c", 0.2448, 0.2484, 0.7276], ["O", "8c", 0.2494, 0.0027, 0.2479]], "relaxed_in": "r²SCAN+U (U = 1 eV on Cr)", "starting_structure": "a guess, made by putting other elements into another crystal's structure, and relaxing or resizing it with learned potentials"}, "values": {"mean_charges_e": {"Mg": 1.76, "Cr": 2.14, "O": -1.2}, "charges_of_unlike_sites_e": {"O1": -1.12, "O2": -1.14, "O3": -1.19, "O4": -1.33}, "mean_basin_volumes_Å3": {"Mg": 4.6, "Cr": 7.5, "O": 14.1}}, "ground_state": {"method": "r²SCAN+U", "program": "our DFT code", "energy_above_hull_meV_per_atom": 85, "magnetic_order": "ferromagnetic"}, "notes_on_the_results": {"notes": ["The remaining notes are on the crystal's structure and ground state.", "The crystal's relaxation began in space group Cmce with 26 atoms in the primitive cell, and didn't keep that symmetry.", "In our tests on oxides of tetravalent or pentavalent Cr, so narrow a gap in r²SCAN with a U was typically a quarter of HSE06's. So it may be several times too narrow, though the only one that we could set against measurement was too wide."]}, "run_times": {"this_property": ["Our DFT code, r²SCAN+U single point with Bader charges (26 atoms, 144 k-points, spin-polarised): 68 s on 16 vCPUs (AMD EPYC)."]}}